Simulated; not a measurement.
{"formula": "SrPdAl4", "space_group": "Pmma", "property": "plasma frequency and Fermi velocity", "method": {"name": "r²SCAN", "program": "The DFT code and BoltzTraP2 26.3.1", "known_error": "In our tests on 28 metals, its plasma frequencies missed the measured ones by 13% in the median and were mostly too high, most of all in the magnets Fe and FeSn, at 1.7 and 2.6 times the measured."}, "notes": ["BoltzTraP2 interpolated the bands from 385 irreducible k-points. The sums over the Fermi surface are at 300 K, without spin–orbit coupling. The plasma frequency is Drude's, unscreened. All electrons are taken to have one mean free path λ, which isn't calculated. Correlations that make electrons heavier are left out."], "structure": {"cell": {"a": 7.842, "b": 4.15, "c": 7.429}, "sites": [["Sr", "2e", 0.25, 0, 0.3987], ["Pd", "2e", 0.25, 0, 0.8181], ["Al", "2a", 0, 0, 0], ["Al", "2f", 0.25, 0.5, 0.0572], ["Al", "4j", 0.0622, 0.5, 0.7271]], "relaxed_in": "r²SCAN", "starting_structure": "a calculated one from the Alexandria database"}, "values": {"plasma_frequency_eV": 3.34, "rms_fermi_velocity_1e5_m_per_s": 5.53, "resistivity_times_mean_free_path_1e-16_ohm_m2": 26.9, "lowest_plasma_frequency_eV": 2.87, "highest_plasma_frequency_eV": 3.7, "resistivity_times_mean_free_path_along_best_axis_1e-16_ohm_m2": 20.8, "resistivity_times_mean_free_path_along_worst_axis_1e-16_ohm_m2": 35.1}, "ground_state": {"method": "r²SCAN", "program": "dft", "energy_above_hull_meV_per_atom": 45, "magnetic_order": "none"}, "notes_on_the_results": {"notes": ["The plasma frequency is 3.70 eV along c, 3.41 along b and 2.87 along a, with a root mean square of 3.34. On their own k-mesh, these sums have 0.28 states per eV and atom at the Fermi level.", "The resistivity times λ is 20.8 × 10⁻¹⁶ Ω m² along c, 28.6 along b and 35.1 along a, with a harmonic mean of 26.9."]}, "run_times": {"this_property": ["r²SCAN single point with band energies, 5 runs (12 atoms, 192 k-points): from 7 s (bands at 69 k-points) to 12 s (bands at 320 k-points) on 16 vCPUs (AMD EPYC), summing to 49 s.", "BoltzTraP2, band interpolation and Boltzmann transport, 3 runs (12 atoms, 7 bands): from 6 s (160 irreducible k-points) to 11 s (385 irreducible k-points) on 4 vCPUs (AMD EPYC), summing to 24 s.", "Together these used 15 vCPU-minutes."]}}